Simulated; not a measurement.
{"formula": "IrPt2Zn3", "space_group": "Cmmm", "property": "plasma frequency and Fermi velocity", "method": {"name": "r²SCAN", "program": "The DFT code and BoltzTraP2 26.3.1", "known_error": "In our tests on 28 metals, its plasma frequencies missed the measured ones by 13% in the median and were mostly too high, most of all in the magnets Fe and FeSn, at 1.7 and 2.6 times the measured."}, "notes": ["BoltzTraP2 interpolated the bands from 216 irreducible k-points. The sums over the Fermi surface are at 300 K, without spin–orbit coupling. The plasma frequency is Drude's, unscreened. All electrons are taken to have one mean free path λ, which isn't calculated. Correlations that make electrons heavier are left out."], "structure": {"cell": {"a": 4.28, "b": 12.84, "c": 6.055}, "sites": [["Ir", "4i", 0, 0.3339, 0], ["Pt", "2a", 0, 0, 0], ["Pt", "2d", 0, 0, 0.5], ["Pt", "4j", 0, 0.3348, 0.5], ["Zn", "4l", 0, 0.5, 0.2452], ["Zn", "8n", 0, 0.1681, 0.2453]], "relaxed_in": "r²SCAN", "starting_structure": "a calculated one from the Alexandria database"}, "values": {"plasma_frequency_eV": 5.53, "rms_fermi_velocity_1e5_m_per_s": 10.2, "resistivity_times_mean_free_path_1e-16_ohm_m2": 17.5, "lowest_plasma_frequency_eV": 5.3, "highest_plasma_frequency_eV": 5.67, "resistivity_times_mean_free_path_along_best_axis_1e-16_ohm_m2": 16.6, "resistivity_times_mean_free_path_along_worst_axis_1e-16_ohm_m2": 18.8}, "ground_state": {"method": "r²SCAN", "program": "dft", "energy_above_hull_meV_per_atom": 13, "magnetic_order": "none"}, "notes_on_the_results": {"notes": ["The plasma frequency is 5.67 eV along b, 5.62 along a and 5.30 along c, with a root mean square of 5.53. On their own k-mesh, these sums have 0.16 states per eV and atom at the Fermi level.", "The resistivity times λ is 16.6 × 10⁻¹⁶ Ω m² along a, 17.3 along b and 18.8 along c, with a harmonic mean of 17.5."]}, "run_times": {"this_property": ["r²SCAN single point with band energies, 3 runs (12 atoms, 270 k-points): from 9 s (bands at 88 k-points) to 15 s (bands at 216 k-points) on 16 vCPUs, summing to 38 s.", "BoltzTraP2, band interpolation and Boltzmann transport, 2 runs (12 atoms, 6 bands): 11 s (216 irreducible k-points) and 19 s (88 irreducible k-points) on 4 vCPUs (AMD EPYC).", "Together these used 12 vCPU-minutes."]}}